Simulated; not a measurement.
{"formula": "Cu7Ge", "space_group": "Fm-3m", "property": "shifts of the vibrations at Γ with pressure", "method": {"name": "harmonic modes at Γ, from force constants by perturbation theory in r²SCAN, in cells with 2% less and more volume, with the shape and atoms relaxed", "program": "The DFT code, with our own scripts for the modes and their slopes", "known_error": "In our only test on a metal, Sb, the slope was nearly twice the measured one, while in 14 insulators without moments, half of 62 measured slopes, all under 10 cm⁻¹ per GPa, were met within 0.4."}, "notes": ["A Grüneisen parameter is −d ln ν/d ln V, and a slope is that times the frequency over the bulk modulus, both at zero pressure and 0 K.", "In our tests, two codes' Grüneisen parameters differed by up to 0.15 for lines above 170 cm⁻¹, and mostly by up to 0.4 for those from 90 to 150, and none under 90 was compared. For a line near 90 cm⁻¹ that pressure softens fast, they were −5.9 and −4.4.", "In our tests on 20 non-magnetic metals in r²SCAN, 1.5 times the k-points along each axis changed the highest line's Grüneisen parameter by 3% or less in 18, and by 10 and 14% in the other two.", "The k-points can move a metal's low modes far: in our tests a denser mesh raised one by half in one metal, and made a large imaginary one real in another."], "caution": "Some of these results are doubtful; see the notes after them.", "values": {"highest_mode_slope_cm-1_per_GPa": 3.8, "highest_mode_gruneisen_parameter": 2.39, "least_gruneisen_parameter_of_modes_from_50_cm-1": 1.7, "modes": [{"frequency_cm-1": 99, "symmetry": "T2u", "allowed_in": "neither Raman nor infrared", "gruneisen_parameter": 2.1, "slope_cm-1_per_GPa": 1.3, "kinetic_energy_and_motion": "Cu 100%"}, {"frequency_cm-1": 109, "symmetry": "Eu", "allowed_in": "neither Raman nor infrared", "gruneisen_parameter": 1.8, "slope_cm-1_per_GPa": 1.2, "kinetic_energy_and_motion": "Cu 100%"}, {"frequency_cm-1": 110, "symmetry": "T1u", "allowed_in": "infrared", "gruneisen_parameter": 1.7, "slope_cm-1_per_GPa": 1.2, "kinetic_energy_and_motion": "Cu 62%, Ge 38%"}, {"frequency_cm-1": 161, "symmetry": "T2u", "allowed_in": "neither Raman nor infrared", "gruneisen_parameter": 2.2, "slope_cm-1_per_GPa": 2.3, "kinetic_energy_and_motion": "Cu 100%"}, {"frequency_cm-1": 169, "symmetry": "T1u", "allowed_in": "infrared", "gruneisen_parameter": 2.1, "slope_cm-1_per_GPa": 2.3, "kinetic_energy_and_motion": "Cu 79%, Ge 21%"}, {"frequency_cm-1": 236, "symmetry": "T1u", "allowed_in": "infrared", "gruneisen_parameter": 2.49, "slope_cm-1_per_GPa": 3.8, "kinetic_energy_and_motion": "Cu 98%"}, {"frequency_cm-1": 245, "symmetry": "A2u", "allowed_in": "neither Raman nor infrared", "gruneisen_parameter": 2.44, "slope_cm-1_per_GPa": 3.9, "kinetic_energy_and_motion": "Cu 100%"}, {"frequency_cm-1": 247, "symmetry": "T1u", "allowed_in": "infrared", "gruneisen_parameter": 2.39, "slope_cm-1_per_GPa": 3.8, "kinetic_energy_and_motion": "Cu 75%, Ge 25%; stretches Cu–Ge"}], "bulk_modulus_GPa": 155}, "structure": {"cell": {"a": 7.241}, "sites": [["Cu", "4a", 0, 0, 0], ["Cu", "24d", 0, 0.25, 0.25], ["Ge", "4b", 0.5, 0.5, 0.5]], "relaxed_in": "r²SCAN", "starting_structure": "a calculated one from the Alexandria database"}, "ground_state": {"method": "r²SCAN", "program": "dft", "energy_above_hull_meV_per_atom": 11, "magnetic_order": "none"}, "notes_on_the_results": {"notes": ["If it's really a metal, free electrons largely hide the infrared lines.", "A separate calculation of its harmonic spectrum, by frozen waves, found no imaginary mode at its own wavevectors."]}, "run_times": {"this_property": ["r²SCAN relaxation in a fixed cell, 3 runs (8 atoms, 1,024 k-points, 1 step): 7 to 18 s each on 4 vCPUs, summing to 39 s.", "r²SCAN DFPT Γ-point phonons with their ground state, 3 runs (8 atoms, 1,024 k-points): 8.4 to 15 min each on 16 vCPUs, summing to 35 min.", "Together these used 9.4 vCPU-hours."]}}